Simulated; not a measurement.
{"formula": "MgVF4", "space_group": "Cmmm", "property": "magnetic ordering temperature, exchange couplings and magnons", "method": {"name": "r²SCAN+U (U = 1 eV on V) fit to collinear orders' energies, with a classical Monte Carlo", "program": "The DFT code and UppASD 6.0.2", "known_error": "On oxides and fluorides with a U it was mostly too low, and came within a quarter of the measured ordering temperature for 7 of 9 in our first test but only 1 of 11 in a second, where it gave 0.1 to 2 times the measured one, and it was far too high for a ferromagnetic iodide."}, "notes": ["The couplings are from the energies of collinear orders, with the relaxed crystal held. 20 runs were made, in cells of up to 24 atoms. The k-meshes have 32 to 72 points.", "The magnons are from linear spin-wave theory without anisotropy.", "The Curie–Weiss temperature is much rougher than an ordering temperature, and can have the wrong sign where couplings compete.", "A coupling's neighbours are the number of such pairs that an atom of its first site has, on average.", "With the same couplings, quantum spins S would have mean-field and Curie–Weiss temperatures (S + 1)/S times as large as these classical ones.", "With a U the couplings and magnons may still be too strong. Classical spins order too low, which can hide that in the temperature.", "The remaining notes are on the crystal's structure and ground state.", "In our tests on five chlorides and bromides, the gap in r²SCAN with a U was up to 1.5 eV too narrow. We have tested no fluoride, whose gap may be several eV too narrow.", "r²SCAN+U can choose the wrong magnetic order, or give one to a crystal that really has none."], "caution": "Some of these results are doubtful; see the notes after them.", "structure": {"cell": {"a": 6.733, "b": 6.71, "c": 3.103}, "sites": [["Mg", "2a", 0, 0, 0], ["V", "2c", 0.5, 0, 0.5], ["F", "4g", 0.2931, 0, 0], ["F", "4j", 0, 0.1896, 0.5]], "relaxed_in": "r²SCAN+U (U = 1 eV on V)", "starting_structure": "a calculated one from the Alexandria database"}, "values": {"neel_temperature_K": null, "mean_field_temperature_K": 117, "curie_weiss_temperature_K": -117, "model_keeps_the_order": true, "magnon_bandwidth_meV": 20, "fastest_magnon_speed_km_per_s": 9.4, "slowest_magnon_speed_km_per_s": 0.23, "mean_spins_with_what_they_induce_μB": {"V": 3.0}, "chief_couplings": [{"pair": "V–V", "distance_Å": 3.1, "neighbours": 2, "spins": "opposed", "J_meV": -15.2}, {"pair": "V–V", "distance_Å": 4.75, "neighbours": 4, "spins": "half opposed", "J_meV": 0.02}, {"pair": "V–V", "distance_Å": 5.68, "neighbours": 8, "spins": "half opposed", "J_meV": 0.02}, {"pair": "V–V", "distance_Å": 6.21, "neighbours": 2, "spins": "parallel", "J_meV": -0.07}, {"pair": "V–V", "distance_Å": 6.71, "neighbours": 2, "spins": "opposed", "J_meV": -0.02}, {"pair": "V–V", "distance_Å": 6.73, "neighbours": 2, "spins": "opposed", "J_meV": 0.0}]}, "ground_state": {"method": "r²SCAN+U", "program": "dft", "energy_above_hull_meV_per_atom": 5, "magnetic_order": "antiferromagnetic"}, "notes_on_the_results": {"notes": ["They are fitted to E = −Σ J e·e over pairs of unit vectors, so a positive J favours parallel spins. There are 7 couplings, out to 7.4 Å, which take in those of longer bonds. Of the couplings, 1 is too small to tell from none, and taken as none. The fit misses the energies by 0.00 meV per spin, where those energies span 31 meV per spin.", "All of one atom's couplings add up to: V +30.3 meV. In such a sum each counts as positive where it favours this order. In the model, parallel spins lie 30 meV per spin above this order, with the structure held.", "In the model this order is stable against every small turn, so no spiral, canting or other order lies lower.", "In a classical Monte Carlo (UppASD) it orders at 6.9 K, against 117 K in mean field. Its couplings of over a twentieth of the strongest join the spins only into chains. The Monte Carlo's figure then rests on what little holds the order together, and on the shape of the sample that was simulated, so it isn't given as a value. Whether and where the real crystal orders would also depend on quantum fluctuations and on the anisotropy, which is left out."]}, "run_times": {"this_property": ["r²SCAN+U single point, 20 runs (spin-polarised): from 10 s (12 atoms, 72 k-points) to 26 s (24 atoms, 32 k-points) on 4 vCPUs (AMD EPYC), summing to 5.8 min.", "UppASD, classical Heisenberg Monte Carlo temperature scan with the model's ground state and spin waves (2 spins and 20 couplings per cell, supercells of some thousands of spins): 32 s on 16 vCPUs (AMD EPYC).", "Together these used 32 vCPU-minutes."]}}